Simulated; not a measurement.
{"material": "amorphous Si₆₃B₂₅Zn₁₂ oxide", "nominal_atomic_percent": {"B": 9.07, "O": 63.7, "Si": 22.87, "Zn": 4.36}, "how_its_cells_were_made": "The learned potential PET-MAD-S 1.6 cooled 6 melts of about 100 atoms (starting temperature 4300 to 4500 K) at 120 K/ps, with its pressure corrected to DFT's, to 45% of their starting temperature, and then to 300 K in a few ps. VASP, in r²SCAN+rVV10 without spin, then relaxed each glass's atoms and volume at 0 K. Springs kept the hot anions from pairing. So fast a quench leaves more disorder than a real glass has, and the composition may really crystallise or unmix.", "cell": "Number 1 of 6. One cell's values scatter about the glass's.", "atoms_in_the_cell": {"B": 10, "O": 65, "Si": 23, "Zn": 4}, "structure": {"method": "A learned potential's quench, last relaxed in r²SCAN+rVV10 by our DFT code.", "cubic_cell_side_angstrom": 11.442, "positions_angstrom": {"B": [[1.41, 10.7, 8.24], [6.94, 2.32, 0.61], [9.46, 1.29, 7.83], [5.72, 6.46, 10.02], [2.31, 10.14, 5.98], [11.04, 4.23, 6.7], [6.08, 4.32, 1.9], [4.12, 10.32, 4.13], [4.66, 1.73, 9.03], [2.26, 1.15, 9.74]], "O": [[8.64, 1.06, 2.49], [3.18, 10.63, 5.05], [2.07, 2.63, 1.73], [0.8, 9.51, 8.48], [1.8, 5.77, 9.62], [6.08, 7.62, 9.35], [4.57, 7.09, 2.34], [3.3, 6.9, 5.15], [2.93, 4.4, 0.02], [6.9, 7.94, 3.18], [7.59, 2.17, 10.88], [5.12, 7.18, 6.97], [4.87, 3.94, 2.21], [8.36, 1.88, 8.42], [10.12, 0.27, 8.47], [9.83, 5.82, 0.65], [9.87, 9.31, 9.66], [2.63, 2.74, 6.54], [2.59, 8.87, 2.08], [7.95, 11.14, 9.82], [1.72, 11.43, 2.16], [2.11, 6.28, 2.48], [3.81, 8.84, 8.69], [6.72, 5.53, 2.27], [0.53, 8.48, 10.96], [2.02, 10.95, 7.05], [7.0, 10.48, 2.71], [1.75, 2.14, 10.54], [6.49, 5.87, 10.92], [1.75, 6.71, 7.2], [1.43, 0.18, 9.27], [7.56, 2.82, 5.78], [6.38, 1.27, 1.29], [3.6, 1.01, 9.5], [11.23, 7.64, 2.53], [9.68, 4.25, 6.48], [5.88, 1.17, 9.19], [6.0, 9.54, 7.44], [5.06, 2.21, 5.93], [3.08, 7.05, 0.18], [9.62, 2.78, 4.2], [8.53, 9.98, 7.5], [1.71, 8.93, 5.78], [9.82, 1.65, 6.57], [0.33, 4.03, 0.31], [1.64, 1.78, 4.22], [11.35, 5.01, 2.75], [4.11, 10.82, 2.86], [11.15, 7.17, 8.81], [7.6, 9.53, 5.17], [11.18, 1.55, 2.43], [5.64, 6.07, 4.6], [0.13, 4.77, 7.83], [4.45, 5.91, 9.75], [6.87, 0.31, 6.37], [3.41, 10.63, 0.27], [0.72, 6.67, 4.77], [5.17, 9.51, 4.47], [2.42, 4.29, 4.41], [6.96, 3.61, 1.1], [4.49, 2.93, 8.39], [4.4, 4.75, 6.5], [6.43, 1.27, 3.95], [9.58, 3.41, 1.67], [0.32, 3.53, 5.78]], "Si": [[3.1, 7.37, 1.77], [6.68, 9.39, 3.86], [1.77, 3.09, 5.21], [9.75, 2.19, 2.73], [11.34, 8.63, 9.5], [7.43, 1.22, 9.58], [1.77, 3.28, 0.23], [6.49, 1.64, 5.52], [5.92, 6.67, 3.13], [0.58, 6.44, 3.18], [1.85, 7.33, 5.72], [4.15, 3.2, 6.83], [0.84, 6.1, 8.37], [3.09, 5.78, 10.58], [9.17, 2.9, 5.74], [5.22, 8.3, 8.13], [10.65, 4.58, 1.34], [1.32, 1.46, 2.68], [9.12, 10.49, 8.9], [2.95, 10.44, 1.78], [7.21, 10.18, 6.61], [4.59, 6.2, 5.83], [7.08, 0.65, 2.62]], "Zn": [[3.55, 9.69, 10.22], [10.96, 7.57, 0.73], [3.2, 4.34, 2.78], [7.97, 5.55, 0.44]]}}, "density": {"method": "The volume that VASP's r²SCAN+rVV10 gave after the learned potential's quench.", "known_error": "It was 4% from the measured density (root mean square) in 45 oxide glasses and dense films.", "g_per_cm3": 2.28}, "thermal_conductivity": {"method": "Calculated by the harmonic theory of Allen and Feldman, in r²SCAN+rVV10 without spin, by our plane-wave PAW DFT code. That relaxed the cell's atoms again at its volume, to 0.003 eV/Å, and found its force constants by perturbation theory, at 500 eV and Γ. They were interpolated to 4×4×4 wavevectors, with the long-ranged forces of the Born charges. A mode's diffusivity sums its couplings to the others by the heat flux, and we gave that sum's delta function a Gaussian's standard deviation of 1.5 meV, which is four spacings of the lower half of the modes. The modes have Bose–Einstein statistics, and the structure is frozen at every temperature. Anharmonicity, the long free paths of sound waves, any electrons' heat and a film's interfaces are left out.", "known_error": "It usually reads low, and it failed its check on films. For about 55 bulk oxide glasses at room temperature, it gave a median 0.8 of the measured value, and 0.65 to 1.1 for eight in ten. About a quarter of those were measured as diffusivities, which we multiplied by our own heat capacities. For 19 oxide and nitride films the median was 0.8 too, but that range was 0.5 to 1.6, and it predicted the changes between one laboratory's films no better than assuming none. In–Zn and In–Ga–Zn oxides read 0.45 to 0.75, and no oxide of Hf or Zr could be checked. Other temperatures are nearly unchecked, and the cold values can be much lower still, as Si₃N₄'s was at 100 K.", "cautions": ["Some of these results are doubtful; see the notes after them."], "at_300_k_w_per_m_k": 0.801, "along_x_y_and_z_at_300_k_w_per_m_k": [0.704, 0.838, 0.86], "by_temperature_w_per_m_k": {"100 K": 0.424, "150 K": 0.569, "200 K": 0.671, "250 K": 0.745, "300 K": 0.801, "400 K": 0.879, "500 K": 0.929, "600 K": 0.962}, "notes_on_the_results": {"cautions": ["In this cell, some interpolated modes away from Γ are imaginary, and are left out."]}}, "dielectric_response": {"method": "Perturbation theory in r²SCAN+rVV10 by our DFT code, on a shifted 2×2×2 mesh, with the ions' part from the harmonic modes at Γ. One soft mode can dominate that part in a cell.", "known_error": "These weren't themselves checked against measurements. In 356 oxide cells both constants were a median 2% above those of a method in VASP, whose static constant erred by about 25% against measured oxides. That one was 1.6 to 1.8 times too high for five of nine films with much La or Zr, and only 0.4 to 0.6 of the four highest measured constants, those of Nb₂O₅, SrTa₂O₆, LaLuO₃ and a bismuth borate.", "electronic_dielectric_constant": 2.19, "static_dielectric_constant": 5.68, "mean_born_charges_e": {"B": 2.25, "O": -1.6, "Si": 3.22, "Zn": 1.86}}, "run_times": ["r²SCAN+rVV10 relaxation, perturbation theory with a field and Allen–Feldman sums in our DFT code (102 atoms): 525 s on 16 vCPUs (AMD EPYC)."]}